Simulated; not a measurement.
{"formula": "BaLa2BeO5", "space_group": "P2_1/c", "property": "Bader charges", "method": {"name": "r²SCAN, with Bader's analysis of the density", "program": "our DFT code", "known_error": "In our tests on over 100 crystals, our DFT code's and VASP's mean charges of an element differed by 0.01 e in the median, and by about 0.3 e at most, in perchlorates, where our DFT code's match a calculation with all the electrons."}, "notes": ["Sites are numbered by element in the order of the structure's list, and are given only where an element's atoms differ by 0.05 e or more.", "A Bader charge is not an oxidation state: in a salt it's usually smaller, and in an alloy it also counts how the atoms share the space.", "Our own script averages the atoms' charges, and gives any maximum of the density on a bond between two like atoms of a non-metal or metalloid to those atoms.", "The remaining notes are on the crystal's structure and ground state.", "The gap in r²SCAN is typically 20 to 30% too narrow, by our tests."], "structure": {"cell": {"a": 7.508, "b": 6.819, "c": 9.905, "beta": 90.69}, "sites": [["Ba", "4e", 0.0196, 0.0825, 0.3276], ["La", "4e", 0.2539, 0.5915, 0.4774], ["La", "4e", 0.4764, 0.083, 0.3246], ["Be", "4e", 0.259, 0.1922, 0.5969], ["O", "4e", 0.0702, 0.1938, 0.0629], ["O", "4e", 0.2747, 0.5159, 0.011], ["O", "4e", 0.275, 0.1315, 0.766], ["O", "4e", 0.2819, 0.6656, 0.7166], ["O", "4e", 0.4388, 0.1825, 0.0645]], "relaxed_in": "r²SCAN", "starting_structure": "a measured one from the Crystallography Open Database"}, "values": {"mean_charges_e": {"Ba": 1.52, "La": 2.1, "Be": 1.74, "O": -1.49}, "charges_of_unlike_sites_e": {"O1": -1.54, "O2": -1.51, "O3": -1.51, "O4": -1.4, "O5": -1.5}, "mean_basin_volumes_Å3": {"Ba": 21.6, "La": 17.6, "Be": 1.4, "O": 13.7}}, "ground_state": {"method": "r²SCAN", "program": "our DFT code", "energy_above_hull_meV_per_atom": 0, "magnetic_order": "none"}, "run_times": {"this_property": ["Our DFT code, r²SCAN single point with Bader charges (36 atoms, 72 k-points): 33 s on 16 vCPUs (AMD EPYC)."]}}